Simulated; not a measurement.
{"formula": "Ba4Zr3O10", "space_group": "I4/mmm", "property": "point defect", "of": {"defect": "interstitial H"}, "method": {"name": "r²SCAN supercell at one k-point, searched from several starting structures in PBEsol, relaxed in VASP, given its energies by single points in our DFT code, corrected for its size, and set against HSE06's band edges", "program": "VASP 6.6.1 for the supercells' structures, with our DFT code for their energies, our DFT code for the band edges and the permittivity, and pydefect 0.10.1 for the correction", "known_error": "Hydrogen's levels were 0.07 eV from measured ones on average in eight semiconductors, though in wide gaps it came out deep where a shallow state is also seen; formation energies were 0.5 eV off for Schottky and Frenkel pairs, nearly all in halides, and a like calculation of neutral oxygen vacancies was 0.8 eV off. All those tests but the oxygen vacancies' had VASP's energies for the supercells, and not our DFT code's. The cells weren't relaxed again in our DFT code, which would usually change the energies only slightly."}, "notes": ["Charges from +1 to −1 were calculated, in a supercell of 85 atoms whose images lie 9.4 Å apart. There, at one mean-value k-point, away from Γ, VASP relaxed eleven defect structures with PBEsol, and then, with r²SCAN, the best at each charge that the defect held. A relaxation stops, often at its first step in the second functional, once it is predicted to gain under 4 meV more in the first or 8 meV in the second, and that gain is counted. One that runs out of steps may have up to 50 meV left. The size correction (after Kumagai and Oba) uses a static permittivity of 28 to 47 by axis.", "Only its likeliest places were calculated, so a lower one may have been missed. Only the nearest neighbours are listed, so longer bonds may be left out. HSE06 often makes so wide a gap too narrow, by a few tenths of an eV or, in the widest, by over 2 eV, so levels may lie further from one edge or both than is given, and one just inside the true gap may be missed. The edges' error also passes into the formation energies of charged states, and of those with a shallow or localised carrier.", "The remaining notes are on the crystal's structure and ground state.", "The gap in r²SCAN is typically 20 to 30% too narrow, by our tests."], "caution": "Some of these results are doubtful; see the notes after them.", "values": {"host_band_gap_eV": 4.69, "stable_charges": [1, -1], "transition_levels": [{"charges": "+1/-1", "above_valence_band_eV": 3.31, "below_conduction_band_eV": 1.38}], "formation_energy_with_fermi_level_at_valence_band_top_eV": {"+1": -1.86, "-1": 4.76}, "formation_energy_with_fermi_level_in_mid_gap_eV": 0.49, "growth_for_these_energies": {"favours_the_defect": "most", "chemical_potentials_from_elements_at_0_K_eV": {"H": -0.71}, "in_equilibrium_with": ["H₂ gas at 1000 K and 1 bar"]}}, "structure": {"cell": {"a": 4.204, "c": 30.258}, "sites": [["Ba", "4e", 0, 0, 0.2963], ["Ba", "4e", 0, 0, 0.4311], ["Zr", "2a", 0, 0, 0], ["Zr", "4e", 0, 0, 0.1399], ["O", "4c", 0, 0.5, 0], ["O", "4e", 0, 0, 0.0695], ["O", "4e", 0, 0, 0.2089], ["O", "8g", 0, 0.5, 0.139]], "relaxed_in": "r²SCAN", "starting_structure": "a calculated one from the Alexandria database"}, "ground_state": {"method": "r²SCAN", "program": "our DFT code", "energy_above_hull_meV_per_atom": 0, "magnetic_order": "none"}, "notes_on_the_results": {"notes": ["Aligned by the mean electrostatic potential, HSE06's valence-band top lies 0.72 eV below r²SCAN's, and its conduction-band bottom 0.28 eV above r²SCAN's, whose gap is 3.69 eV with the supercell's settings. Unless it is said below, a deep level stays put while those edges move, so its depth changes by that edge's shift.", "The formation energies and levels are from single points in our DFT code with r²SCAN, at the same k-point, on the structures that VASP relaxed: the perfect cell's and the defect's at charges of +1, 0 and −1, and also as the trapped electron distorts it. The elements' energies are our DFT code's too, as the chemical potentials are. The structures, the spins and the orbitals that decide which states count are VASP's. So are r²SCAN's own gap and band edges above.", "The level (+1/−1) takes more than one electron at once (negative U), and there the charge 0 lies 0.87 eV higher with its electron self-trapped (and its self-interaction taken out).", "At a charge of +1, it has 1 O at 0.97 Å. At a charge of −1, it has 4 Ba at 2.48 Å and 4 O at 2.74 Å.", "These further numbers aren't settled. The distortion that traps the electron costs 2.24 eV, so that its light would peak at 1.94 eV.", "With the Fermi level at the valence-band top, the formation energy is 2.33 eV at a charge of 0. By these runs that charge is never stable.", "H₂ is taken as no richer than at 1000 K and 1 bar, and all else is at 0 K. Steam and hydrogen's other gaseous compounds are counted only as solids at 0 K, so in a crystal that hydrogen reduces easily the true formation energy is higher. With the Fermi level less than 1.86 eV above the valence-band top its energy is below zero, so it would form until it had pushed the Fermi level back."]}, "run_times": {"this_property": ["Our DFT code, r²SCAN single point, 6 runs: from 16 s (17 atoms, 49 k-points) to 2.7 min (86 atoms, 1 k-point, spin-polarised) on 4 vCPUs (Intel Xeon), summing to 8.2 min.", "Our DFT code, HSE06 single point with band energies (17 atoms, 25 k-points, bands at 3 k-points): 31 s on 16 vCPUs (AMD EPYC).", "Our DFT code, r²SCAN single point with band energies (17 atoms, 81 k-points, bands at 4 k-points): 5 s on 16 vCPUs (AMD EPYC).", "Our DFT code, r²SCAN single point with band energies (17 atoms, 81 k-points, bands at 15 k-points): 33 s on 4 vCPUs (Intel Xeon).", "Our DFT code, r²SCAN DFPT Γ-point phonons, permittivity and Born charges with their ground state (17 atoms, 49 k-points, further k-points of its own for the field's response): 30 s on 16 vCPUs (AMD EPYC).", "pydefect, finite-size charge corrections, 18 runs: 2 to 5 s each on 4 vCPUs (AMD EPYC), summing to 53 s.", "Its runs, timed or not, include those on the perfect crystal, and any on an element, but not those behind its hull of competing phases."]}}